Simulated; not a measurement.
{"formula": "ErNiO3", "space_group": "P2_1/c", "property": "refractive index and optical absorption", "method": {"name": "r²SCAN+U by independent particles, moved to HSE06's gap, without excitons, local fields, phonons or spin–orbit coupling", "program": "our DFT code", "known_error": "We have no test on magnets or with 4f electrons held in the core, and in our tests on 54 other crystals with direct gaps over 1.2 eV, it missed the refractive index measured below the gap by 3% on average."}, "notes": ["HSE06 can hold up moments and open a false gap in a compound that is really a metal, as many with one d electron or a mixed valence are.", "The onsets share the error of HSE06's gap. In our tests on 44 magnetic insulators of 3d metals, HSE06 missed the measured gap, mostly an edge of absorption, by 0.7 eV on average, and was usually too wide.", "Coordinates of k are in the reciprocal axes of the conventional cell.", "The remaining notes are on the crystal's structure and ground state.", "The measured crystal that matches it was made under high pressure, and may be only metastable at normal pressure.", "Er is calculated as trivalent, with its 4f electrons held in the core, so their moment and levels are left out. Its PAW file is pslibrary's, regenerated with an added f projector that was set by agreement with VASP.", "In our tests on oxides of divalent Mn or Ni, the gap in r²SCAN with a U was mostly too narrow, by up to 1.8 eV.", "r²SCAN+U can choose the wrong magnetic order, or give one to a crystal that really has none."], "caution": "Some of these results are doubtful; see the notes after them.", "structure": {"cell": {"a": 5.126, "b": 5.496, "c": 8.959, "beta": 124.74}, "sites": [["Er", "4e", 0.2281, 0.0768, 0.7495], ["Ni", "2a", 0, 0, 0], ["Ni", "2d", 0.5, 0, 0.5], ["O", "4e", 0.1466, 0.1884, 0.4481], ["O", "4e", 0.2611, 0.7039, 0.4449], ["O", "4e", 0.3635, 0.0334, 0.2563]], "relaxed_in": "r²SCAN+U (U = 2.4 eV on Ni)", "starting_structure": "a measured one from the Crystallography Open Database"}, "values": {"refractive_index_at_long_wavelengths": 3.24, "electronic_permittivity": 10.5, "refractive_index_at_589_nm": 2.36, "refractive_index_at_589_nm_by_polarisation": {"perpendicular to the ab plane": 2.28, "along b": 2.33, "along a": 2.47}, "birefringence_at_long_wavelengths": 0.171, "birefringence_at_589_nm": 0.192, "abbe_number": null, "onset_of_direct_absorption_at_1_per_μm_eV": 1.35, "onset_above_band_gap_eV": 0.19, "onset_of_direct_absorption_at_10_per_μm_eV": 1.49, "direct_absorption_at_589_nm_per_μm": 50, "efficiency_of_an_ideal_solar_cell_0.5_μm_thick_by_direct_absorption_percent": 27.2}, "ground_state": {"method": "r²SCAN+U", "program": "our DFT code", "energy_above_hull_meV_per_atom": 0, "magnetic_order_without_4f_moments": "ferromagnetic"}, "notes_on_the_results": {"notes": ["Every transition is moved up by 0.81 eV, which makes the least direct gap 1.35 eV, as in HSE06. The band gap in HSE06 is 1.16 eV, and without phonons nothing is absorbed between the two.", "The transition across r²SCAN+U's least direct gap, at the zone-boundary point k = (0, 0.5, 0.5), is weak: its Kane energy 2|p|²/m is 0.82 eV, as a mean over polarisations. Several states lie at each end, and the Kane energy is summed over those at one end. The first transition at that point whose mean Kane energy is 1 eV or more lies 0.29 eV higher.", "The polarisations' onsets lie close together: their spread, from where one reaches 1 per μm to where all do, is 0.05 eV.", "Up to 8 eV, the mean ε₂, smoothed by 0.1 eV, has peaks of 24 at 1.6 eV, 4.6 at 3.7 eV, 2.4 at 6.2 eV and 2.5 at 7.0 eV.", "Light of 589 nm lies above the direct gap, so the index there is the real part of a complex one, which we haven't tested and which can change fast with the wavelength. The mean index doesn't rise from 656 nm to 486, where it is 2.40 and 1.75, so it has no Abbe number.", "Sunlight (AM1.5G) offers 42.0 mA/cm² above the band gap of 1.16 eV, of which a film 500 nm thick on a mirror, with no reflection at its front, absorbs 34.3 by direct transitions. With only the radiative loss of a perfect absorber with that gap, a film's efficiency would be 27.2%. That is as uncertain as the absorption near the edge.", "The shift exceeds the gap that it corrects, so the strength of the absorption near the edge is uncertain. Where that absorption is strong, the index is uncertain too, even at long wavelengths. In a magnet one shift for all transitions is crude, and those within an ion's own shell, which colour many such crystals, are missing. The 4f electrons of Er are held in the core, so every transition from or to them is missing, and the real crystal can absorb light below these onsets."]}, "run_times": {"this_property": ["Our DFT code, HSE06 single point with band energies (20 atoms, 36 k-points, bands at 11 k-points, spin-polarised): 11 min on 16 vCPUs (AMD EPYC).", "Our DFT code, r²SCAN+U single point with independent-particle optics (20 atoms, 192 k-points, 96-point k-mesh for the optics, 186 bands, k·p interpolation between the k-points, spin-polarised): 81 s on 16 vCPUs (AMD EPYC).", "Our DFT code, r²SCAN+U single point with independent-particle optics (20 atoms, 192 k-points, 1 k-point for the optics, 65 empty bands, spin-polarised): 71 s on 16 vCPUs (AMD EPYC).", "Together these used 3.5 vCPU-hours."]}}